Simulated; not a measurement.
{"formula": "YPO4", "space_group": "I4_1/amd", "property": "the electronic and static permittivities, Born charges and optical vibrations at Γ", "method": {"name": "a repeat of the dielectric response, starting from the crystal as relaxed in r²SCAN", "program": "VASP 6.6.1", "run_in": "r²SCAN", "the_first_calculation_was_run_in": "r²SCAN", "as_run": ["VASP calculated the response to a field from finite fields, and the vibrations at Γ from displacements in r²SCAN, for the crystal as our DFT code relaxed it."], "by_quantity": ["birefringence: r²SCAN, of the electrons alone, at long wavelengths; in size", "refractive index: r²SCAN, of the electrons alone, at long wavelengths"], "the_first_calculation_in_general": "Perturbation theory gives the electronic permittivity and, except in most magnets, the Born charges. Where it can't take the ground state's functional, another stands in. Harmonic vibrations give the ions' part. Against measurements, r²SCAN's electronic permittivity was typically 5% off (HSE06's 2%), at worst 31% high or 66% low, and the top frequency 3%. Across 120 crystals, r²SCAN's static permittivity was typically 4% off below 20, and 21% above. Our DFT code gives the electrons' response and force constants. A repeat uses VASP. Our own scripts take slopes where runs give only forces or Berry phases, impose symmetry and sum rules, find the modes, and apply Gonze and Lee's formulas.", "caveats": ["VASP's response to a field is on a fixed k-mesh, and unlike our DFT code's has no test of its own error."]}, "notes": ["VASP calculated the response to a field from finite fields, and the vibrations at Γ from displacements in r²SCAN, for the crystal as our DFT code relaxed it.", "VASP's response to a field is on a fixed k-mesh, and unlike our DFT code's has no test of its own error. We set its finite fields up to 2.5 times as strong as those from which VASP warns of tunnelling."], "structure": {"origin_choice": 2, "cell": {"a": 6.904, "c": 6.026}, "sites": [["Y", "4a", 0, 0.75, 0.125], ["P", "4b", 0, 0.25, 0.375], ["O", "16h", 0, 0.0754, 0.2157]], "relaxed_in": "r²SCAN", "starting_structure": "a measured one from the Crystallography Open Database"}, "values": {"electronic_permittivity": 3.11, "static_permittivity": 8.6, "refractive_index": 1.764, "birefringence": 0.101, "lowest_optical_vibration_at_Γ_in_cm⁻¹": 117, "highest_vibration_at_Γ_without_the_longitudinal_shift_in_cm⁻¹": 1055, "highest_vibration_at_Γ_with_the_longitudinal_shift_in_cm⁻¹": 1181}, "notes_on_the_results": {"notes": ["Electronic permittivity ε∞, with the ions held: 2.99 in the plane of a and b and 3.35 along c, with a mean of 3.11. Well below the gap and above the vibrations, the mean gives a refractive index of 1.764, and the birefringence is 0.101, with the higher index for a field along c.", "Born charges in e, as means over directions: Y +3.91, P +3.71 (principal values +3.38, +3.38 and +4.38), O −1.91 (principal values −2.89, −1.78 and −1.05).", "Static permittivity, with the ions free and the cell held: 8.22 in the plane of a and b and 9.30 along c, with a mean of 8.58. Of the 5.47 that the ions add to the mean, 2.60 comes from the vibration at 221 cm⁻¹ (kinetic energy 47% Y, 41% O and 11% P), 1.63 from that at 300 cm⁻¹ (49% Y and 45% O) and 0.51 from that at 986 cm⁻¹ (59% O and 41% P). The polar vibrations' mean frequency, weighted by what each adds and taken over inverse squares, is 270 cm⁻¹.", "Optical vibrations at Γ, without the longitudinal shift, run from 117 to 1055 cm⁻¹, and number 33. The lowest one's kinetic energy is 100% O, and the highest one's 55% O and 45% P. With the field that a long polar wave brings, the highest frequency in any direction is 1181 cm⁻¹."]}, "run_times": {"this_calculation": ["VASP, r²SCAN finite-field permittivity and Born charges with their ground state (12 atoms, 4×4×4 k-mesh): 32 min on 16 vCPUs (AMD EPYC).", "VASP, r²SCAN forces in one displaced cell for Γ phonons, 8 runs (12 atoms, 4×4×4 k-mesh): 49 to 84 s each on 16 vCPUs, summing to 8.8 min.", "Together these used 11 vCPU-hours."]}}